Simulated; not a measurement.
{"step": "Ge–H → bare Ge + H on a nearby anion", "site": "a dangling bond on Ge, backed by two Ge and one Si", "place": "0.5 Å into the Si₀.₂₅Ge₀.₇₅ from interface 2, relaxed Si₀.₂₅Ge₀.₇₅(001) under SiO₂", "stack": "SiO₂ on relaxed Si₀.₂₅Ge₀.₇₅(001)", "series": ["the step X–H → bare X + H on a nearby anion (X is the site's own atom), at the dangling bonds in a stack of SiO₂ on relaxed Si₀.₂₅Ge₀.₇₅(001)"], "model": "The clean cell has 212 atoms and is 11.2 × 11.2 Å in the plane. It repeats 18 Å of Si₀.₂₅Ge₀.₇₅ and 12 Å of amorphous SiO₂, with no vacuum. In the plane the Si₀.₂₅Ge₀.₇₅ has r²SCAN's lattice constant (a = 5.611 Å). The alloy is ordered, but its atoms that bond to the film's anions are all Si, and those that bear H are Ge. Its band edges are those of a 16-atom cell of another order, which in r²SCAN lay within 0.06 eV (about 10% of the gap) of the mean of six random 64-atom ones. The film is one small, fully bonded network of about 2.2 g/cm³, which stands in for the glass. The channel's atoms with one, two and three bonds to O number 5, 2 and 1 at interface 1, and 4, 3 and 2 at interface 2. The cell has the bonds of a model of SiO₂ on relaxed Si₀.₅Ge₀.₅(001). That is one of 48 networks that were annealed by switching bonds under a model of springs, with four H atoms on chosen sorts of site. The learned potential PET-MAD relaxed the lowest, and r²SCAN chose among eight for a low energy, a clean gap, a small field in the channel and a usual density. The cell was aged until 47 anneals and pushes with PET-MAD proposed nothing that r²SCAN put 0.01 eV lower. r²SCAN then relaxed its atoms and its period. A real interface has many local structures, and this is only one. The alloy's order has two planes of pure Ge and two of half Ge in turn, which a trend with depth will follow.", "method": "Plane-wave PAW DFT in our DFT code, with waves that fade out about a cutoff of 510 eV and end at 561, the one k-point (¼, ¼, ¼) and 0.01 eV of Gaussian smearing. A model of springs sketched routes for this step, with its possible partners and the sides from which they meet. PET-MAD and another learned potential followed those, and proposed 4 routes. The meta-GGA r²SCAN took a single point at each one's top, and relaxed the ends of each, with all atoms free in a fixed lattice. It ran a climbing-image nudged elastic band of five inner images on 1 of them. The screened hybrid HSE06 then relaxed that route's ends and band again. The values in the double range-separated hybrid HISS are single points on HSE06's structures. The values in the GGA RPBE are single points on r²SCAN's structures. The periodic images of each stage's fitted dipole are removed by this study's own model of layered dielectrics. Every functional's start, top and end were solved with a search for lower electronic states. This is one step at one site of one model, and another mechanism can be lower. The energies have no vibrations, tunnelling or temperature.", "known_errors": "Against 10 measured activation energies of H₂'s reaction with dangling bonds and of the H's loss, with zero-point terms, HSE06 was 0.35 eV off on average (16% of their size). That missed our marks, but beat predicting no change between like cases. The others' mean misses were: HISS 0.36 eV (17%), r²SCAN 0.39 eV (18%). At the Si and Ge of a channel, its barriers counted from H₂ in the gas were on average 0.33 eV too low (21%), and its energies to free an H atom 0.48 eV too high (18%). Some of the measured barriers count from H₂ dissolved in the oxide, which could move that first error by 0.1 eV (6%) either way. Those are all in Si, SiGe, SiC or SiO₂, and no other material's, passivant's or step's energy was checked. In 162 cases drawn at random, a wider search from another seed found a top over 0.1 eV lower in r²SCAN for 11, by up to 1.05 eV (65% of its barrier). In 124 cases, VASP's r²SCAN barrier on the same structures differed by 0.01 eV on average (0.9%).", "conventions": "The reaction energy is the end's less the start's. Each is this route's own local minimum, with the reactants or the products side by side, and their lowest form can lie well under it. Atoms keep their numbers in the clean stack, but for added ones and the site's own H, which follow those, and z runs across the layers. Each near atom is given in one periodic image, so a bond may cross the cell's edge. An IAO charge is an atom's charge in our DFT code's intrinsic atomic orbitals.", "bonds_in_HSE06": {"broken": ["Si4–O191", "Ge5–H213"], "formed": ["O191–H213"]}, "barrier_eV": {"HSE06": 2.69, "HISS": 3.05, "r²SCAN": 2.67, "RPBE": 2.25}, "reverse_barrier_eV": {"HSE06": 0.93, "HISS": 1.15, "r²SCAN": 0.76, "RPBE": 0.47}, "reaction_energy_eV": {"HSE06": 1.77, "HISS": 1.9, "r²SCAN": 1.91, "RPBE": 1.78}, "agreement_of_the_functionals": {"spread_of_the_barrier": "0.80 eV, or 30% of HSE06's barrier", "all_give_the_reaction_energy_one_sign": true}, "paths": {"HSE06": {"distance_along_it_angstrom": [0.0, 1.21, 1.56, 2.45, 3.33, 4.34, 5.13], "uncorrected_energy_eV": [0.0, 0.44, 0.86, 2.7, 1.95, 1.81, 1.77], "lengths_angstrom": {"Si4–O191": [1.65, 1.65, 1.66, 1.82, 2.17, 2.72, 3.06], "Ge5–H213": [1.53, 1.55, 1.57, 1.97, 2.77, 3.13, 3.42], "O191–H213": [3.55, 2.69, 2.33, 1.3, 0.97, 0.96, 0.96]}}, "r²SCAN": {"distance_along_it_angstrom": [0.0, 0.93, 1.75, 2.53, 3.32, 4.24, 5.16], "uncorrected_energy_eV": [0.0, 0.18, 1.07, 2.67, 2.06, 1.96, 1.91], "lengths_angstrom": {"Si4–O191": [1.65, 1.65, 1.67, 1.83, 2.11, 2.6, 3.01], "Ge5–H213": [1.52, 1.53, 1.58, 1.99, 2.73, 3.06, 3.39], "O191–H213": [3.54, 3.02, 2.19, 1.29, 0.98, 0.96, 0.96]}}}, "hydrogen's_vibrations_in_r²SCAN": {"moving_atoms_with_all_others_held": ["H213"], "harmonic_modes_per_cm": {"start": [539, 632, 2126], "top": ["1374i", 770, 1250], "end": [279, 846, 3725]}, "zero_point_energy_to_add_eV": {"barrier": {"H": -0.079, "D": -0.056}, "reverse_barrier": {"H": -0.175, "D": -0.124}, "reaction_energy": {"H": 0.096, "D": 0.068}}}, "rates": {"about": "Estimates as (kT/h) exp(−barrier/kT), with any zero-point term above, and with no entropy or tunnelling. They are for atoms that already lie as at that end, so the supply of a reactant isn't in them. A barrier under 0.15 eV has none, nor has a path with no top between its ends, or an end that is held or that lies over a dip. The isotope ratio is from the harmonic partition functions of the modes above. An error of 0.1 eV is a factor of 18 at 125 °C, and of 6 at 400 °C.", "forward at 125 °C": {"log10_per_second": {"HSE06": -20.1, "HISS": -24.7, "r²SCAN": -19.9, "RPBE": -14.6}, "spread_in_decades": 10.1, "rate_over_that_with_D_for_every_moving_H": 2.3}, "forward at 400 °C": {"log10_per_second": {"HSE06": -6.4, "HISS": -9.1, "r²SCAN": -6.3, "RPBE": -3.1}, "spread_in_decades": 6.0, "rate_over_that_with_D_for_every_moving_H": 1.8}, "reverse at 125 °C": {"log10_per_second": {"HSE06": 3.4, "HISS": 0.6, "r²SCAN": 5.5, "RPBE": 9.2}, "spread_in_decades": 8.6, "rate_over_that_with_D_for_every_moving_H": 5.3}, "reverse at 400 °C": {"log10_per_second": {"HSE06": 7.5, "HISS": 5.8, "r²SCAN": 8.8, "RPBE": 10.9}, "spread_in_decades": 5.1, "rate_over_that_with_D_for_every_moving_H": 2.9}}, "electrons_in_HSE06": {"gap of Si₀.₂₅Ge₀.₇₅, eV": 0.83, "start": {"iao_charges": {"H213": -0.02, "Ge5": -0.03, "O191": -0.91}}, "top": {"iao_charges": {"H213": 0.26, "Ge5": -0.26, "O191": -0.81}}, "end": {"iao_charges": {"H213": 0.43, "Ge5": -0.17, "O191": -0.86}}}, "ends_in_HSE06": {"start": [{"atom": "H213", "bonds_angstrom": {"Ge5": 1.526}}, {"atom": "Ge5", "bonds_angstrom": {"H213": 1.526, "Si4": 2.437, "Ge14": 2.468, "Ge13": 2.481}, "bond_angles_degrees": [101.5, 108.3, 110.3, 111.2, 112.0, 113.4]}, {"atom": "O191", "bonds_angstrom": {"Si118": 1.638, "Si4": 1.647}, "bond_angles_degrees": [157.3]}], "end": [{"atom": "H213", "bonds_angstrom": {"O191": 0.959}}, {"atom": "Ge5", "bonds_angstrom": {"Si4": 2.391, "Ge14": 2.535, "Ge13": 2.537}, "bond_angles_degrees": [88.4, 89.7, 96.2]}, {"atom": "O191", "bonds_angstrom": {"H213": 0.959, "Si118": 1.63}, "bond_angles_degrees": [118.1]}]}, "near_atoms_in_HSE06_angstrom": {"start": {"H213": [1.32, 1.3, 0.75], "O191": [-1.08, -1.08, -0.34], "Ge5": [0.63, 0.75, 2.0], "Si4": [-1.02, -0.91, 1.3], "Si118": [-1.61, -1.65, -1.78], "O111": [-0.67, -2.35, 1.96], "O187": [-1.36, -0.66, -3.05], "O110": [-2.46, -0.52, 1.95], "O210": [-0.9, -3.08, -2.13], "O177": [-3.21, -1.8, -1.62], "O161": [0.68, 3.75, -0.64], "O207": [3.38, -1.85, 0.95], "Ge14": [2.29, -0.23, 3.53], "Ge13": [-0.38, 2.51, 3.43], "Si138": [-0.88, 4.15, -0.77], "O170": [3.47, -1.94, -1.63], "O157": [2.55, 3.46, 1.27], "Si115": [-2.03, 0.37, -4.13], "O146": [-2.91, 1.43, -3.31], "Si8": [4.04, -1.27, 2.33], "Si126": [1.95, 4.42, 0.09], "H109": [-3.37, -3.2, 1.45], "Si122": [-4.69, -1.21, -1.49], "Ge23": [1.0, -1.82, 4.82], "Ge18": [-1.88, 1.19, 4.83]}, "top, those over 0.1 Å from the start": {"H213": [0.0, 0.0, 0.0], "O191": [-0.89, -0.9, -0.27], "Ge5": [0.61, 0.74, 1.72], "Si4": [-1.08, -0.95, 1.55], "Si118": [-1.51, -1.57, -1.73], "O111": [-0.83, -2.49, 1.95], "O187": [-1.34, -0.57, -2.99], "O110": [-2.62, -0.64, 1.97], "O210": [-0.83, -3.0, -2.08], "O177": [-3.09, -1.73, -1.43], "Ge14": [2.21, -0.23, 3.4], "Ge13": [-0.4, 2.43, 3.31], "O170": [3.57, -1.91, -1.68], "Si122": [-4.61, -1.19, -1.41]}, "end, those over 0.1 Å from the start": {"H213": [0.15, -0.75, -1.02], "O191": [-0.79, -0.92, -0.92], "Ge5": [0.86, 1.03, 1.81], "Si4": [-0.81, -0.65, 2.12], "Si118": [-1.55, -1.69, -2.14], "O111": [-0.59, -2.25, 2.13], "O187": [-1.4, -0.89, -3.55], "O110": [-2.4, -0.5, 2.3], "O210": [-0.91, -3.16, -2.34], "O177": [-3.11, -1.71, -1.69], "O207": [3.48, -1.81, 0.94], "Si115": [-2.07, 0.36, -4.32], "O146": [-2.76, 1.31, -3.22], "Ge18": [-1.87, 1.29, 4.95]}}, "other_routes_in_r²SCAN": ["Its end relaxed to the start's bonds, or most of the way.", "Its end relaxed to the start's bonds, or most of the way."], "run_times": ["r²SCAN relaxation in our DFT code (212 atoms): 55 s on 16 vCPUs (AMD EPYC).", "r²SCAN single point with a search for lower states in our DFT code, 4 runs (212 atoms): 140 to 370 s each on 16 vCPUs (AMD EPYC, Intel Xeon, Intel Xeon Platinum 8488C).", "sketches of the reaction's routes from a model of springs, 2 runs: 5 to 6 s each on 2 vCPUs (Intel Xeon).", "searches for saddles and their ends with a learned potential, and not DFT, 2 runs (212 atoms): 11 to 13 s each on one shared H100.", "r²SCAN single point in our DFT code, 8 runs (212 atoms): 40 to 129 s each on 16 vCPUs (AMD EPYC, Intel Xeon, Intel Xeon 6975P-C).", "r²SCAN relaxation of a reaction's end in our DFT code, 11 runs (212 atoms): 70 to 504 s each on 16 vCPUs (AMD EPYC, AMD EPYC 9755, Intel Xeon, Intel Xeon 6975P-C).", "search of the reaction's routes with the learned potential PET-MAD, 2 runs (212 atoms): 415 to 691 s each on 16 vCPUs (AMD EPYC, Intel Xeon).", "r²SCAN elastic band in our DFT code, 2 runs (212 atoms): 1,251 to 2,029 s each on 16 vCPUs (AMD EPYC 9755, Intel Xeon 6975P-C).", "HSE06 relaxation in our DFT code (212 atoms): 328 s on 16 vCPUs (AMD EPYC).", "HSE06 single point with a search for lower states in our DFT code (212 atoms): 38 s on one H200.", "HSE06 relaxation of a reaction's end in our DFT code, 2 runs (212 atoms): 309 to 633 s each on 16 vCPUs (AMD EPYC 9755, Intel Xeon).", "HSE06 elastic band in our DFT code (212 atoms): 2,047 s on 32 vCPUs (AMD EPYC).", "HSE06 single point with a search for lower states in our DFT code, 3 runs (212 atoms): 754 to 1,215 s each on 32 vCPUs (AMD EPYC, Intel Xeon).", "HISS single point with a search for lower states in our DFT code, 3 runs (212 atoms): 777 to 1,194 s each on 32 vCPUs (AMD EPYC, Intel Xeon).", "HISS single point with a search for lower states in our DFT code (212 atoms): 64 s on one H100.", "RPBE single point with a search for lower states in our DFT code, 4 runs (212 atoms): 89 to 213 s each on 16 vCPUs (AMD EPYC, AMD EPYC 9755, Intel Xeon, Intel Xeon 6975P-C).", "r²SCAN displacements of hydrogen in our DFT code, 3 runs (212 atoms): 220 to 470 s each on 16 vCPUs (AMD EPYC, AMD EPYC 9755)."]}